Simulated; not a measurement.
{"material": "amorphous SiO₂/largely crystalline HfO₂ with an oxide layer of 75% Mo and 25% Pa", "family": "dipole layers between amorphous silica and largely crystalline hafnia", "design": {"dopant": "Pa", "codopant": "Mo", "share": 75}, "added_cations_1e14_per_cm2": {"Mo": 5.44, "Pa": 1.81}, "method": "Learned potentials made this structure. NEP89 quenched the two films, and PET-MAD relaxed them, and then, with every mass set to 25 u, melted the middle of the stack at 5000 K, held it at 3200 K for 4.5 ps, cooled it to 1400 K in 9 ps and then to 100 K, and relaxed it. r²SCAN at 500 eV (PAW, Γ point, dipole correction) then relaxed it for up to 12 steps, towards 0.12 eV/Å. Atoms tagged 0 stayed where the potentials put them, and those tagged 2 moved as one body. The undoped stacks' and crystalline oxides' values were calculated beforehand in the DFT code, with the same PAW files. A threshold shift is the vacuum step of a blank, which is the same stack with a layer of HfO₂, less this stack's.", "check_against_measurements": "This method missed its check: for six elements, differences between mean shifts were 0.32 V off, where 0.25 was allowed and predicting no change gives 0.44. That supports a large change's direction, and not its size. The other quantities are unchecked. No measured shift was compared for Mo. No measured shift was compared for Pa.", "limits": "There is no silicon channel, gate metal or fixed charge, and the layer was put at the interface by hand. The potentials have no explicit long-range electrostatics. PET-MAD's energies favour large dipoles more than r²SCAN's do, so it probably exaggerates differences between layers. The slab's free faces can set its gap. The melt's height is fixed by an assumed volume for each oxide, which the added thickness mostly repeats.", "note": "This is one small glass. Its step scatters from glass to glass by 0.6 to 1.2 V, depending on the layer, so only the mean of many is a prediction. A state's shares are as the DFT code divides it among the atoms, and another division would give other shares.", "zero_of_the_shifts": "The blank only adds HfO₂ to HfO₂, which should shift nothing, yet its vacuum step lies 0.26 ± 0.05 V from that of the stack with no layer, for an unknown cause. So the zero of these shifts is unsure by about that much, and those from the blank were mostly more negative than the measured ones. This layer's mean shift is negative from the blank and positive from the stack with no layer, so the calculation doesn't show which way it moves a threshold.", "threshold_shift_of_all_cells_V": {"mean": -0.238, "standard_error": 0.08, "cells": 124, "mean_from_the_stack_with_no_layer": 0.026}, "r2SCAN": {"vacuum_step_hafnia_less_silica_eV": -0.193, "slab_gap_eV": 1.58, "highest_filled_state_shares": {"Si": 0.0, "O": 0.95, "Hf": 0.05, "Mo": 0.0, "Pa": 0.0}, "lowest_empty_state_shares": {"Si": 0.02, "O": 0.39, "Hf": 0.01, "Mo": 0.57, "Pa": 0.01}, "threshold_shift_V": -2.208, "largest_force_left_eV_per_angstrom": 0.111, "dopants": {"Mo": {"effective_coordination_number": 4.04, "oxygen_bond_angstrom": 1.801, "share_of_its_oxygens_on_Si": 0.19, "share_of_its_oxygens_on_Hf": 0.59}, "Pa": {"effective_coordination_number": 3.75, "oxygen_bond_angstrom": 2.088, "share_of_its_oxygens_on_Si": 0.1, "share_of_its_oxygens_on_Hf": 0.6}}, "Si_O_Si_bridges": 43, "oxygens_on_one_Si": 10, "O_O_bonds": 0}, "structure_from_the_learned_potentials": {"cell_angstrom": [10.5, 10.5, 31.0], "elements": "Si O O O O O Si Si Si O O Si O O O O Si O Si O O Si Si O O O Si O O Si O O Si Si O Si O Si O O Si Si Si O O O O O Si O O O O O O O O O Si O O O Si O Si O Si O O O Si O Hf Hf Hf O O O O O O O O O O O O Hf Hf Hf O O Hf Hf Hf O Hf Hf O Hf Hf O O O O O Hf O O O Hf Hf O Hf O O O Hf O Hf O O O O O O O O Hf O O O O O O Hf Hf Hf O Hf O O O O Mo O O Mo O O O O Mo O O Mo O O O O O Pa Pa O O O Mo Mo O O O O O O O", "tags": "1110001011101001010110000001010001111000110010010101001010110110100101012222112221122111111211222121212111221111211122122111122222122121222111221111111111111111111111111111111", "positions_angstrom": [[9.101, 5.325, 11.647], [9.07, 5.194, 10.071], [5.416, 8.83, 10.257], [1.648, 9.165, 5.855], [3.771, 7.743, 5.477], [7.476, 1.032, 6.118], [6.094, 4.171, 16.237], [8.667, 5.42, 8.531], [5.241, 8.45, 11.853], [1.601, 2.222, 11.56], [6.578, 2.983, 11.374], [5.131, 8.196, 6.264], [9.263, 9.19, 12.237], [7.151, 5.95, 8.412], [3.136, 3.356, 7.421], [8.453, 2.372, 13.731], [9.757, 3.975, 6.509], [7.638, 5.164, 12.385], [4.71, 3.02, 7.393], [2.187, 4.539, 12.424], [2.028, 4.136, 9.73], [0.182, 9.459, 6.471], [2.316, 7.725, 6.174], [6.136, 0.165, 8.141], [9.752, 8.157, 6.134], [8.655, 4.036, 7.698], [6.038, 0.501, 6.581], [2.307, 10.237, 10.802], [9.465, 2.635, 5.704], [2.485, 3.493, 11.163], [4.958, 1.707, 6.455], [1.26, 6.576, 5.754], [10.224, 6.617, 6.319], [2.603, 8.691, 11.187], [7.409, 4.962, 16.89], [5.301, 2.447, 10.506], [0.097, 8.317, 14.211], [5.891, 5.716, 7.423], [1.317, 1.88, 8.722], [0.708, 3.971, 7.226], [6.128, 10.205, 9.69], [7.005, 6.655, 12.656], [0.189, 0.71, 8.881], [9.818, 6.382, 7.89], [7.46, 7.204, 14.076], [0.458, 9.828, 8.047], [9.933, 0.17, 5.755], [5.362, 0.838, 10.552], [9.016, 1.282, 6.472], [1.237, 8.109, 11.777], [6.062, 6.858, 6.249], [10.42, 0.535, 10.446], [9.345, 1.273, 8.092], [4.539, 5.926, 8.314], [3.21, 7.652, 10.084], [2.402, 7.455, 7.784], [9.914, 6.55, 12.295], [9.585, 5.311, 5.581], [1.148, 0.672, 11.52], [4.032, 3.122, 11.237], [4.741, 8.423, 7.835], [3.746, 8.751, 12.352], [10.384, 8.072, 12.632], [5.104, 2.772, 8.937], [7.824, 9.059, 11.552], [5.697, 9.625, 5.758], [1.774, 3.389, 8.291], [9.923, 4.033, 12.251], [5.662, 4.224, 6.823], [7.69, 7.438, 11.341], [3.788, 7.325, 8.591], [7.67, 9.969, 10.218], [4.384, 4.466, 25.083], [7.884, 9.719, 25.101], [6.134, 1.802, 23.986], [7.884, 0.687, 23.709], [8.213, 10.015, 18.137], [5.934, 10.478, 18.488], [6.135, 8.424, 25.47], [4.385, 3.213, 23.498], [7.888, 8.468, 23.516], [6.004, 10.092, 15.9], [3.502, 1.079, 17.26], [6.132, 5.614, 25.515], [6.13, 0.368, 25.522], [0.407, 5.527, 14.639], [0.153, 9.494, 20.758], [0.444, 7.385, 15.966], [4.296, 6.548, 20.775], [1.307, 5.633, 18.738], [8.757, 3.006, 18.937], [4.384, 0.686, 23.701], [7.079, 8.235, 15.751], [0.782, 7.613, 21.297], [4.383, 9.72, 25.098], [0.883, 0.687, 23.702], [0.884, 4.468, 25.088], [7.304, 4.641, 21.752], [4.386, 8.466, 23.514], [10.012, 9.2, 18.748], [7.882, 4.466, 25.086], [9.655, 7.006, 21.966], [2.634, 0.37, 25.519], [0.1, 0.698, 18.885], [1.636, 0.505, 15.603], [2.763, 7.254, 21.818], [2.635, 7.056, 23.995], [9.63, 3.174, 25.461], [6.484, 9.33, 12.507], [9.346, 1.654, 16.699], [4.303, 2.805, 21.28], [0.966, 0.86, 20.828], [9.637, 8.426, 25.471], [3.818, 6.892, 16.887], [3.665, 0.468, 13.874], [6.643, 7.473, 17.648], [7.884, 5.942, 23.703], [9.633, 1.805, 23.99], [7.225, 5.406, 19.597], [9.635, 7.057, 23.996], [2.636, 5.615, 25.516], [2.503, 1.912, 21.848], [10.042, 1.831, 21.848], [3.884, 8.997, 17.683], [4.457, 1.564, 19.757], [2.635, 3.175, 25.454], [0.879, 3.214, 23.504], [9.635, 0.37, 25.523], [2.634, 1.803, 23.984], [7.883, 3.214, 23.501], [0.918, 2.754, 19.868], [9.634, 5.615, 25.516], [0.885, 5.939, 23.702], [7.298, 10.012, 20.874], [0.884, 8.465, 23.514], [0.405, 3.767, 21.547], [0.884, 9.721, 25.097], [6.134, 7.057, 23.994], [6.133, 3.172, 25.455], [7.221, 0.799, 16.855], [6.063, 6.248, 21.844], [9.164, 4.449, 21.337], [4.385, 5.939, 23.697], [2.634, 8.427, 25.468], [6.891, 2.93, 13.289], [8.378, 10.043, 15.377], [0.732, 7.544, 19.175], [6.895, 9.114, 19.525], [4.798, 5.075, 16.593], [5.945, 1.626, 13.714], [0.752, 2.819, 14.448], [8.399, 7.926, 19.423], [0.72, 4.236, 13.534], [1.207, 5.448, 20.729], [4.004, 4.587, 20.716], [3.929, 0.147, 18.636], [8.931, 7.29, 16.534], [5.43, 8.201, 20.028], [0.697, 0.251, 12.981], [6.328, 2.609, 16.68], [6.243, 2.936, 21.667], [10.346, 0.231, 15.023], [3.73, 9.859, 15.334], [0.258, 9.166, 16.88], [1.825, 6.147, 16.851], [3.362, 6.418, 18.9], [7.972, 6.161, 18.179], [10.159, 2.456, 18.196], [2.496, 8.08, 15.591], [6.332, 4.188, 14.576], [5.1, 7.75, 15.523], [2.562, 10.316, 19.752], [5.444, 6.878, 12.286], [0.662, 3.812, 17.637], [9.67, 5.69, 18.438]]}, "structure_after_r2SCAN": {"cell_angstrom": [10.5, 10.5, 31.0], "elements": "Si O O O O O Si Si Si O O Si O O O O Si O Si O O Si Si O O O Si O O Si O O Si Si O Si O Si O O Si Si Si O O O O O Si O O O O O O O O O Si O O O Si O Si O Si O O O Si O Hf Hf Hf O O O O O O O O O O O O Hf Hf Hf O O Hf Hf Hf O Hf Hf O Hf Hf O O O O O Hf O O O Hf Hf O Hf O O O Hf O Hf O O O O O O O O Hf O O O O O O Hf Hf Hf O Hf O O O O Mo O O Mo O O O O Mo O O Mo O O O O O Pa Pa O O O Mo Mo O O O O O O O", "tags": "1110001011101001010110000001010001111000110010010101001010110110100101012222112221122111111211222121212111221111211122122111122222122121222111221111111111111111111111111111111", "positions_angstrom": [[9.196, 5.253, 11.618], [9.13, 5.137, 10.04], [5.477, 8.819, 10.225], [1.648, 9.165, 5.855], [3.771, 7.743, 5.477], [7.476, 1.032, 6.118], [6.3, 4.02, 16.197], [8.667, 5.42, 8.531], [5.333, 8.422, 11.821], [1.673, 2.189, 11.538], [6.676, 2.996, 11.286], [5.131, 8.196, 6.264], [9.366, 9.104, 12.174], [7.151, 5.95, 8.412], [3.136, 3.356, 7.421], [8.582, 2.256, 13.62], [9.757, 3.975, 6.509], [7.733, 5.115, 12.336], [4.71, 3.02, 7.393], [2.274, 4.502, 12.408], [2.071, 4.119, 9.732], [0.182, 9.459, 6.471], [2.316, 7.725, 6.174], [6.136, 0.165, 8.141], [9.752, 8.157, 6.134], [8.655, 4.036, 7.698], [6.038, 0.501, 6.581], [2.388, 10.214, 10.772], [9.465, 2.635, 5.704], [2.563, 3.462, 11.15], [4.958, 1.707, 6.455], [1.26, 6.576, 5.754], [10.224, 6.617, 6.319], [2.688, 8.676, 11.192], [7.635, 4.818, 16.779], [5.375, 2.437, 10.49], [0.228, 8.222, 14.17], [5.891, 5.716, 7.423], [1.317, 1.88, 8.722], [0.708, 3.971, 7.226], [6.195, 10.194, 9.685], [7.112, 6.613, 12.57], [0.189, 0.71, 8.881], [9.818, 6.382, 7.89], [7.623, 7.172, 13.96], [0.458, 9.828, 8.047], [9.933, 0.17, 5.755], [5.456, 0.83, 10.557], [9.016, 1.282, 6.472], [1.33, 8.064, 11.747], [6.062, 6.858, 6.249], [10.473, 0.512, 10.447], [9.345, 1.273, 8.092], [4.539, 5.926, 8.314], [3.264, 7.632, 10.083], [2.402, 7.455, 7.784], [10.025, 6.474, 12.246], [9.585, 5.311, 5.581], [1.224, 0.631, 11.502], [4.108, 3.09, 11.247], [4.741, 8.423, 7.835], [3.845, 8.716, 12.332], [10.481, 7.995, 12.597], [5.104, 2.772, 8.937], [7.931, 8.995, 11.481], [5.697, 9.625, 5.758], [1.774, 3.389, 8.291], [10.006, 3.948, 12.194], [5.662, 4.224, 6.823], [7.785, 7.382, 11.236], [3.788, 7.325, 8.591], [7.751, 9.928, 10.16], [4.659, 4.214, 25.0], [8.159, 9.466, 25.019], [6.409, 1.549, 23.904], [8.159, 0.434, 23.626], [8.482, 9.884, 18.112], [6.19, 10.289, 18.465], [6.41, 8.172, 25.388], [4.66, 2.961, 23.416], [8.162, 8.215, 23.433], [6.21, 10.006, 15.876], [3.682, 0.868, 17.287], [6.407, 5.361, 25.433], [6.406, 0.115, 25.44], [0.516, 5.407, 14.594], [0.411, 9.302, 20.704], [0.674, 7.235, 15.889], [4.56, 6.372, 20.701], [1.592, 5.488, 18.653], [9.093, 2.855, 18.92], [4.659, 0.433, 23.618], [7.273, 8.139, 15.688], [1.039, 7.409, 21.234], [4.658, 9.468, 25.015], [1.158, 0.435, 23.619], [1.159, 4.215, 25.006], [7.624, 4.492, 21.66], [4.661, 8.213, 23.432], [10.283, 9.033, 18.71], [8.157, 4.213, 25.004], [9.911, 6.777, 21.878], [2.909, 0.118, 25.436], [0.413, 0.512, 18.818], [1.819, 0.363, 15.575], [3.026, 7.024, 21.742], [2.91, 6.804, 23.913], [9.905, 2.922, 25.379], [6.606, 9.27, 12.446], [9.596, 1.516, 16.666], [4.582, 2.666, 21.225], [1.25, 0.654, 20.79], [9.912, 8.174, 25.389], [4.029, 6.763, 16.801], [3.888, 0.315, 13.893], [6.887, 7.347, 17.58], [8.159, 5.689, 23.62], [9.908, 1.552, 23.908], [7.555, 5.265, 19.495], [9.91, 6.805, 23.914], [2.911, 5.362, 25.434], [2.802, 1.693, 21.777], [10.328, 1.619, 21.776], [4.125, 8.819, 17.61], [4.719, 1.391, 19.707], [2.91, 2.922, 25.371], [1.154, 2.962, 23.422], [9.91, 0.117, 25.44], [2.909, 1.551, 23.902], [8.158, 2.962, 23.419], [1.23, 2.543, 19.821], [9.909, 5.362, 25.434], [1.16, 5.686, 23.62], [7.588, 9.782, 20.817], [1.159, 8.212, 23.432], [0.721, 3.57, 21.479], [1.159, 9.468, 25.015], [6.41, 6.804, 23.912], [6.408, 2.92, 25.373], [7.459, 0.66, 16.849], [6.325, 6.059, 21.751], [9.475, 4.217, 21.272], [4.66, 5.687, 23.615], [2.909, 8.174, 25.386], [7.017, 2.822, 13.201], [8.561, 9.957, 15.341], [1.019, 7.4, 19.094], [7.17, 8.915, 19.452], [5.014, 4.926, 16.553], [6.088, 1.479, 13.516], [0.876, 2.683, 14.375], [8.688, 7.75, 19.319], [0.808, 4.114, 13.485], [1.438, 5.27, 20.628], [4.184, 4.418, 20.648], [4.199, -0.042, 18.656], [9.105, 7.164, 16.396], [5.686, 8.027, 19.949], [0.793, 0.182, 12.952], [6.55, 2.467, 16.66], [6.526, 2.843, 21.51], [10.531, 0.098, 15.033], [3.925, 9.763, 15.387], [0.445, 9.014, 16.803], [2.051, 5.982, 16.753], [3.623, 6.258, 18.814], [8.247, 6.019, 18.051], [10.475, 2.281, 18.163], [2.688, 7.944, 15.51], [6.459, 4.014, 14.529], [5.305, 7.653, 15.446], [2.869, 10.057, 19.772], [5.548, 6.843, 12.221], [0.99, 3.628, 17.615], [9.971, 5.585, 18.223]]}, "run_times": ["melt and quench of 2 cells with the learned potential PET-MAD, 64 runs (175 atoms): 2,319 to 5,600 s each on 4 vCPUs (AMD EPYC, Intel Xeon).", "r²SCAN relaxation, 127 runs (175 atoms): 278 to 2,631 s each on 16 vCPUs (AMD EPYC, Intel Xeon).", "HSE06 single point, 4 runs (175 atoms): 526 to 1,227 s each on 16 vCPUs (AMD EPYC, Intel Xeon)."]}